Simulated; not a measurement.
{"formula": "Cs3YBi2S6", "space_group": "C2/m", "property": "orbital make-up of the electronic states", "method": {"name": "r²SCAN+rVV10, with Löwdin's projections of the states", "program": "our DFT code", "known_error": "In our tests on 61 crystals, our DFT code and VASP agreed within 0.05 eV on a centre and 1 point on a share nine times in ten, but another choice of orbitals often changes a share by 10 to 60% of itself, and typically moves a centre by 0.1 eV, or by 0.3 for an early metal's d and 0.7 for a metal's p."}, "notes": ["Our DFT code projects the states on free atoms' orbitals, made orthogonal by Löwdin's method, and our own script averages over energy, so counts and shares are approximate.", "A shell's centre is the mean energy of the middle 80% of its filled states, over all its element's atoms, and its marks are the means around their 10% and 90% points. Its count includes its share of the bonds, so a formally empty shell has one too.", "Energies are from the valence-band top, and states are counted down to −17 eV. A shell may have gaps between its marks, so its centre is a mean and needn't be a level. Weight in a distant band can pull a mark far out, and the centre too.", "The shares of the highest filled and the lowest empty state are means over any states that are degenerate with them. Those within 0.3 eV can differ, since a flatter band nearby can outweigh that state.", "The rest of the states lies in shells that aren't named, such as most elements' outer s, or in no orbital, as between the atoms. Most metals' empty p shells aren't projected on, so their neighbours' counts and shares take in part of that weight.", "The empty d shell of Cs isn't projected on, so the other atoms' shares take in part of that weight.", "The d shell of Y is wide enough to take in part of the neighbours' states, so its weight in the filled states can be too high.", "These states are calculated without spin–orbit coupling, which would split Bi 6p and Cs 5p.", "The remaining notes are on the crystal's structure and ground state.", "Without spin–orbit coupling, the gap in r²SCAN+rVV10 of a compound of Pb, Bi or Po can be far wider than the real one, as it is in PbTe and Bi₂Te₃.", "With spin–orbit coupling a gap in r²SCAN+rVV10 is usually too narrow, so it needn't be nearer the real one than the gap without."], "structure": {"cell": {"a": 7.159, "b": 12.4, "c": 8.362, "beta": 106.59}, "sites": [["Cs", "2a", 0, 0, 0], ["Cs", "4g", 0, 0.3307, 0], ["Y", "2d", 0, 0.5, 0.5], ["Bi", "4h", 0, 0.1665, 0.5], ["S", "4i", 0.2376, 0, 0.6889], ["S", "8j", 0.2253, 0.3372, 0.6878]], "relaxed_in": "r²SCAN+rVV10", "starting_structure": "a calculated one from the Alexandria database"}, "values": {"filled_shells": {"Cs 5p": {"electrons_per_atom": 6.0, "centre_eV": -8.26, "lower_mark_eV": -8.9, "upper_mark_eV": -7.9}, "Y 4d": {"electrons_per_atom": 1.7, "centre_eV": null, "lower_mark_eV": null, "upper_mark_eV": -0.7}, "Bi 6s": {"electrons_per_atom": 2.0, "centre_eV": -9.53, "lower_mark_eV": -12.9, "upper_mark_eV": -2.3}, "Bi 6p": {"electrons_per_atom": 2.1, "centre_eV": null, "lower_mark_eV": null, "upper_mark_eV": -2.2}, "S 3p": {"electrons_per_atom": 4.9, "centre_eV": -1.67, "lower_mark_eV": -3.6, "upper_mark_eV": -0.6}}, "shares_within_0.3_eV_of_the_valence_band_top_percent": {"S 3p": 82, "Bi 6s": 12, "Y 4d": 2, "the rest": 3}, "shares_within_0.3_eV_of_the_conduction_band_bottom_percent": {"Bi 6p": 60, "S 3p": 19, "Y 4d": 1, "the rest": 20}, "shares_of_the_highest_filled_state_percent": {"S 3p": 83, "Bi 6s": 13, "the rest": 4}, "shares_of_the_lowest_empty_state_percent": {"Bi 6p": 58, "S 3p": 17, "the rest": 24}}, "ground_state": {"method": "r²SCAN+rVV10", "program": "our DFT code", "energy_above_hull_meV_per_atom": 0, "magnetic_order": "none"}, "notes_on_the_results": {"notes": ["Part of Y 4d lies far down, among the s bands, which pull its lower mark down to −11.7 eV, and can pull its centre too, which comes out at −3.17 eV, so neither is given as a value.", "Part of Bi 6p lies far down, among the s bands, which pull its lower mark down to −11.5 eV, and can pull its centre too, which comes out at −3.86 eV, so neither is given as a value.", "The highest energy at which Cs 5p holds most of the states is −7.67 eV, and the next band begins 3.80 eV above that."]}, "run_times": {"this_property": ["Our DFT code, r²SCAN+rVV10 single point with density of states (12 atoms, 48 k-points, 567-point k-mesh for the density of states): 35 s on 16 vCPUs (Intel Xeon)."]}}